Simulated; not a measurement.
{"formula": "RbCa2PuCl8", "space_group": "P2/m", "property": "Bader charges", "method": {"name": "r²SCAN+U (U = 1 eV on Pu), with Bader's analysis of the density", "program": "our DFT code", "known_error": "In our tests on over 100 crystals, our DFT code's and VASP's mean charges of an element differed by 0.01 e in the median, and by about 0.3 e at most, in perchlorates, where our DFT code's match a calculation with all the electrons."}, "notes": ["Sites are numbered by element in the order of the structure's list, and are given only where an element's atoms differ by 0.05 e or more.", "A Bader charge is not an oxidation state: in a salt it's usually smaller, and in an alloy it also counts how the atoms share the space.", "Our own script averages the atoms' charges, and gives any maximum of the density on a bond between two like atoms of a non-metal or metalloid to those atoms.", "The values leave out spin–orbit coupling.", "The remaining notes are on the crystal's structure and ground state.", "With spin–orbit coupling a gap in r²SCAN+U is usually too narrow, so it needn't be nearer the real one than the gap without.", "r²SCAN+U can choose the wrong magnetic order, or give one to a crystal that really has none."], "caution": "The crystal's structure or ground state is in some doubt; see the notes after the results.", "values": {"mean_charges_e": {"Rb": 0.86, "Ca": 1.63, "Pu": 2.09, "Cl": -0.78}, "charges_of_unlike_sites_e": {"Cl1": -0.81, "Cl2": -0.78, "Cl3": -0.75}, "mean_basin_volumes_Å3": {"Rb": 26.8, "Ca": 13.9, "Pu": 20.8, "Cl": 36.0}}, "structure": {"cell": {"a": 6.49, "b": 8.687, "c": 6.636, "beta": 90.59}, "sites": [["Rb", "1a", 0, 0, 0], ["Ca", "2l", 0.5, 0.246, 0.5], ["Pu", "1b", 0, 0.5, 0], ["Cl", "2m", 0.2744, 0, 0.6194], ["Cl", "2n", 0.2671, 0.5, 0.6654], ["Cl", "4o", 0.2536, 0.2857, 0.1654]], "relaxed_in": "r²SCAN+U (U = 1 eV on Pu)", "starting_structure": "a calculated one from the Alexandria database"}, "ground_state": {"method": "r²SCAN+U", "program": "our DFT code", "energy_above_hull_meV_per_atom": 62, "magnetic_order": "ferromagnetic", "kind_of_order_is_decided_in_this_method": false}, "notes_on_the_results": {"notes": ["The basins leave out 3% of the cell, where the density is under 0.001 electrons per bohr³.", "The remaining notes are on the crystal's structure and ground state.", "The ground state's moments on plutonium are the spins alone, without the orbital moments that spin–orbit coupling brings. The real moments on plutonium, and their order, may be quite different, or they may vanish.", "The magnetic order is undecided, since the lowest states are too close to rank with confidence."]}, "run_times": {"this_property": ["Our DFT code, r²SCAN+U single point with Bader charges (12 atoms, 96 k-points, spin-polarised): 38 s on 16 vCPUs (Intel Xeon)."]}}